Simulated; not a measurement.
{"material": "SrTiO₃/K₀.₅Na₀.₅Ta₀.₂₅Nb₀.₇₅O₃ on Sr₀.₅Pb₀.₅TiO₃(001)", "family": "junctions of perovskite oxides", "design": {"substrate": "Sr0.5Pb0.5TiO3", "face": "001", "first": "SrTiO3", "second": "K0.5Na0.5Ta0.25Nb0.75O3"}, "junction": "SrTiO₃/K₀.₅Na₀.₅Ta₀.₂₅Nb₀.₇₅O₃ on Sr₀.₅Pb₀.₅TiO₃(001)", "structure": "perovskite", "substrate": "Sr₀.₅Pb₀.₅TiO₃", "face": "(001)", "method": {"program": "dft", "version": "0.2.0 for most permittivities and relaxations of superlattices", "settings": "PAW at 520 eV. Each layer is relaxed in r²SCAN as a strained bulk crystal. Its band edges are those of a dielectric-dependent hybrid, which is PBE0 with its share of exact exchange set once to the inverse of the layer's electronic permittivity in r²SCAN. r²SCAN adds the shifts from a finer k-mesh and from spin–orbit coupling. The potentials at the atoms of an r²SCAN superlattice line up the two layers, whose middles are held while the interfaces relax, and the barriers are the mean of its two interfaces'."}, "check_against_measurements": {"summary": "The barrier for holes was compared with five measured junctions (Schafranek et al., 2011; Treske et al., 2015; Baniecki et al., 2017; Kim et al., 2019; Hoffmann et al., 2026), which are too few for a verdict. Two of the five are photoemission values that their authors think 0.3 and 0.4 eV too small, and two more junctions were left out since laboratories disagree. Its mean error was 0.58 eV in a value, more than the measured values' mean size of 0.34 eV, and 0.43 eV in a change between two junctions, which beats predicting no change (0.73 eV) only through one of the five. Two barriers calculated as 1.1 eV were measured as 0.16 and 0.30 eV, and one calculated as −0.54 eV as 0.15 eV. HSE06, which hadn't been chosen beforehand, did better on the same five, with 0.37 eV in a value and 0.16 eV in a change. The barrier for electrons did worse than predicting no change, with a mean error of 1.2 eV on six junctions, whose values were derived from valence offsets and gaps, or from tunnelling fits that their authors call underestimates (Kim et al., 2017 and 2019; Cho et al., 2021). Alloys and the gaps are unchecked.", "properties": {"barrier for holes": {"bar": "missed, with too few cases, an error in a change of 0.43 eV, against a bar of 0.35 and 0.73 for predicting no change, and an error in a value of 0.58 eV, against a bar of 0.17", "least_change_taken_as_resolved": "0.75 eV"}}, "failed": {"barrier for electrons": "an error in a change of 0.83 eV, against a bar of 0.13 and 0.27 for predicting no change"}}, "warnings": "An alloy is one small ordered cell, the interfaces are undoped, and the atoms don't vibrate. Whether a layer could be grown, or would relax its strain, separate or take another structure, is untested. Each bulk layer keeps a centre of inversion, so a ferroelectric is calculated unpolarised. The superlattice's free planes can polarise. In five junctions with a titanate, barring their moves in the plane changed the r²SCAN line-up by up to 0.05 eV. Relaxed in the DFT code's r²SCAN, eleven alloys' lattice constants lay from 0.1% below to 0.8% above the interpolated ones, so an alloy's strains can be out by that much. Two B cations in equal amounts are in rock-salt order, whose gap may be far from a random alloy's. The layers share an AO plane at one interface and a BO₂ plane at the other, and the barriers are the mean of the two. Those planes leave no charge even where the cations' valences differ, so any electron gas is left out.", "definitions": "The barrier for electrons is the second layer's conduction edge less the first's, and that for holes is the first's valence edge less the second's. Of the four methods, the last is the result, and the only one that the check against measurements speaks of. The substrate only sets the lattice in the plane. Strain is positive under tension, against a lattice that in an alloy is interpolated linearly between calculated ones.", "barriers_from_the_first_layer_into_the_second_eV": {"r²SCAN": {"electrons": -0.36, "holes": 0.232}, "HSE06": {"electrons": -0.544, "holes": 0.238}, "dielectric-dependent hybrid": {"electrons": -0.46, "holes": 0.281}, "that hybrid with spin–orbit coupling": {"electrons": -0.474, "holes": 0.284}}, "calculated_alignment": "staggered (type II)", "layers": [{"material": "SrTiO₃", "is_an_ordered_model_of_an_alloy": false, "strains_along_the_cell_vectors_in_the_plane_percent": [0.36, 0.36], "principal_strains_in_the_plane_percent": [0.36, 0.36], "strain_along_the_growth_percent": -0.29, "mean_bonds_A": {"Ti–O": 1.959}, "mean_B_O_B_angles_degrees": {"in the plane": 174.8, "across the plane": 172.5}, "electronic_permittivity_r2scan": 5.65, "share_of_exact_exchange": 0.177, "orbitals_of_the_edges_r2scan": {"valence": {"O 2p": 0.995, "Ti 3d": 0.005}, "conduction": {"O 2p": 0.006, "Ti 3d": 0.994}}, "gap_eV": {"r²SCAN": 2.298, "HSE06": 3.375, "dielectric-dependent hybrid": 3.449, "that hybrid with spin–orbit coupling": 3.439}, "structure_before_relaxing_A": {"symbols": ["O", "O", "O", "O", "O", "O", "O", "O", "O", "O", "O", "O", "Ti", "Ti", "Ti", "Ti", "Sr", "Sr", "Sr", "Sr"], "cell": [[5.544, 0.0, 0.0], [0.0, 5.544, 0.0], [0.0, 0.0, 7.795079]], "positions": [[1.2474, 1.5246, -0.19488], [4.0194, 1.2474, 0.19488], [1.5246, 4.2966, -0.19488], [4.2966, 4.0194, 0.19488], [0.277196, 0.0, 1.94877], [2.494804, 2.772, 1.94877], [1.2474, 1.5246, 4.092419], [4.0194, 1.2474, 3.702659], [1.5246, 4.2966, 4.092419], [4.2966, 4.0194, 3.702659], [-0.277196, 0.0, 5.846309], [3.049196, 2.772, 5.846309], [0.0, 0.0, 0.0], [2.772, 2.772, 0.0], [0.0, 0.0, 3.897539], [2.772, 2.772, 3.897539], [2.772, 0.0, 1.94877], [0.0, 2.772, 1.94877], [2.772, 0.0, 5.846309], [0.0, 2.772, 5.846309]]}, "structure_after_relaxing_A": {"symbols": ["O", "O", "O", "O", "O", "O", "O", "O", "O", "O", "O", "O", "Ti", "Ti", "Ti", "Ti", "Sr", "Sr", "Sr", "Sr"], "cell": [[5.544, 0.0, 0.0], [0.0, 5.544, 0.0], [0.0, 0.0, 7.789186]], "positions": [[1.385061, 1.386971, 7.699463], [4.157061, 1.385029, 0.089723], [1.386939, 4.158971, 7.699463], [4.158939, 4.157029, 0.089723], [0.127407, 0.000325, 1.947297], [2.644593, 2.772325, 1.947297], [1.385061, 1.386971, 3.984317], [4.157061, 1.385029, 3.80487], [1.386939, 4.158971, 3.984317], [4.158939, 4.157029, 3.80487], [5.416593, -0.000325, 5.84189], [2.899407, 2.771675, 5.84189], [-0.0, 0.0, -0.0], [2.772, 2.772, -0.0], [0.0, 0.0, 3.894593], [2.772, 2.772, 3.894593], [2.773665, -0.000257, 1.947297], [-0.001665, 2.771743, 1.947297], [2.770335, 0.000257, 5.84189], [0.001665, 2.772257, 5.84189]]}}, {"material": "K₀.₅Na₀.₅Ta₀.₂₅Nb₀.₇₅O₃", "is_an_ordered_model_of_an_alloy": true, "strains_along_the_cell_vectors_in_the_plane_percent": [-0.47, -0.47], "principal_strains_in_the_plane_percent": [-0.47, -0.47], "strain_along_the_growth_percent": 1.06, "mean_bonds_A": {"Ta–O": 1.977, "Nb–O": 1.978}, "mean_B_O_B_angles_degrees": {"in the plane": 169.5, "across the plane": 171.7}, "electronic_permittivity_r2scan": 5.37, "share_of_exact_exchange": 0.186, "orbitals_of_the_edges_r2scan": {"valence": {"O 2p": 0.993, "Nb 4d": 0.006}, "conduction": {"Ta 5d": 0.008, "Nb 4d": 0.987}}, "gap_eV": {"r²SCAN": 2.17, "HSE06": 3.068, "dielectric-dependent hybrid": 3.27, "that hybrid with spin–orbit coupling": 3.25}, "structure_before_relaxing_A": {"symbols": ["O", "O", "O", "O", "O", "O", "O", "O", "O", "O", "O", "O", "Ta", "Nb", "Nb", "Nb", "K", "Na", "K", "Na"], "cell": [[5.544, 0.0, 0.0], [0.0, 5.544, 0.0], [0.0, 0.0, 7.900147]], "positions": [[1.2474, 1.5246, -0.197483], [4.0194, 1.2474, 0.197483], [1.5246, 4.2966, -0.197483], [4.2966, 4.0194, 0.197483], [0.277229, 0.0, 1.975037], [2.494771, 2.772, 1.975037], [1.2474, 1.5246, 4.147556], [4.0194, 1.2474, 3.752591], [1.5246, 4.2966, 4.147556], [4.2966, 4.0194, 3.752591], [-0.277229, 0.0, 5.92511], [3.049229, 2.772, 5.92511], [0.0, 0.0, 0.0], [2.772, 2.772, 0.0], [0.0, 0.0, 3.950073], [2.772, 2.772, 3.950073], [2.772, 0.0, 1.975037], [0.0, 2.772, 1.975037], [2.772, 0.0, 5.92511], [0.0, 2.772, 5.92511]]}, "structure_after_relaxing_A": {"symbols": ["O", "O", "O", "O", "O", "O", "O", "O", "O", "O", "O", "O", "Ta", "Nb", "Nb", "Nb", "K", "Na", "K", "Na"], "cell": [[5.544, 0.0, 0.0], [0.0, 5.544, 0.0], [-0.000238, -5.9e-05, 7.961868]], "positions": [[1.2658, 1.504684, 7.816929], [4.064471, 1.292852, -0.000356], [1.479291, 4.251088, 7.962224], [4.277962, 4.039257, 0.144939], [0.077392, 0.122012, 1.988195], [2.649922, 2.694197, 1.991498], [1.259347, 1.511781, 4.125871], [4.059537, 1.286774, 3.981104], [1.484225, 4.257166, 3.980764], [4.284415, 4.03216, 3.835997], [5.46637, -0.122071, 5.973673], [2.89384, 2.849743, 5.97037], [-0.0, 0.0, 0.0], [2.772, 2.772, 0.0], [-0.000119, -3e-05, 3.980934], [2.771881, 2.77197, 3.980934], [2.790366, -0.01861, 1.992307], [0.025749, 2.746303, 1.994652], [2.753396, 0.018551, 5.969561], [-0.025987, 2.797638, 5.967216]]}}], "superlattice": {"thicknesses_A": {"K₀.₅Na₀.₅Ta₀.₂₅Nb₀.₇₅O₃": 21.9, "SrTiO₃": 25.3}, "atoms_held": [1, 3, 6, 8, 11, 14, 17, 20, 23, 26, 29, 31, 34, 36, 39, 42, 45, 48, 51, 53, 56, 59, 63, 66, 70, 73, 76, 79, 82, 85, 89, 92, 95, 98, 102, 105, 108, 111, 115, 118], "structure_before_relaxing_A": {"symbols": ["O", "O", "O", "O", "O", "O", "O", "O", "O", "O", "O", "O", "O", "O", "O", "O", "O", "O", "O", "O", "O", "O", "O", "O", "O", "O", "O", "O", "O", "O", "O", "O", "O", "Ta", "Ta", "Ta", "Nb", "Nb", "Nb", "Nb", "Nb", "Nb", "Nb", "Nb", "K", "K", "K", "Na", "Na", "Na", "K", "K", "Na", "Na", "Na", "O", "O", "O", "O", "O", "O", "O", "O", "O", "O", "O", "O", "O", "O", "O", "O", "O", "O", "O", "O", "O", "O", "O", "O", "O", "O", "O", "O", "O", "O", "O", "O", "O", "O", "O", "O", "O", "O", "O", "Ti", "Ti", "Ti", "Ti", "Ti", "Ti", "Ti", "Ti", "Ti", "Ti", "Ti", "Ti", "Ti", "Sr", "Sr", "Sr", "Sr", "Sr", "Sr", "Sr", "Sr", "Sr", "Sr", "Sr", "Sr", "Sr"], "cell": [[5.544, 0.0, 0.0], [0.0, 5.544, 0.0], [-0.000654, -0.000162, 47.209992]], "positions": [[1.265384, 1.504581, 47.065053], [1.2658, 1.504684, 7.816929], [1.265562, 1.504625, 15.778797], [4.064233, 1.292793, 7.961512], [4.063995, 1.292734, 15.92338], [1.479529, 4.251147, 0.000356], [1.479291, 4.251088, 7.962224], [1.479053, 4.251029, 15.924092], [4.277724, 4.039198, 8.106807], [4.277486, 4.039139, 16.068675], [0.077392, 0.122012, 1.988195], [0.077154, 0.121953, 9.950063], [0.076916, 0.121894, 17.911931], [2.649922, 2.694197, 1.991498], [2.649684, 2.694138, 9.953366], [2.649446, 2.694079, 17.915234], [1.259347, 1.511781, 4.125871], [1.259109, 1.511722, 12.087739], [1.258871, 1.511663, 20.049607], [4.059537, 1.286774, 3.981104], [4.059299, 1.286715, 11.942972], [4.059061, 1.286656, 19.90484], [1.484225, 4.257166, 3.980764], [1.483987, 4.257107, 11.942632], [1.483749, 4.257048, 19.9045], [4.284415, 4.03216, 3.835997], [4.284177, 4.032101, 11.797865], [4.283939, 4.032042, 19.759733], [5.46637, 5.421929, 5.973673], [5.466132, 5.42187, 13.935541], [2.89384, 2.849743, 5.97037], [2.893602, 2.849684, 13.932238], [2.893364, 2.849625, 21.894106], [-0.0, 0.0, -0.0], [5.543762, 5.543941, 7.961868], [5.543524, 5.543882, 15.923736], [2.771762, 2.771941, 7.961868], [2.771524, 2.771882, 15.923736], [5.543881, 5.54397, 3.980934], [5.543643, 5.543911, 11.942802], [5.543405, 5.543852, 19.90467], [2.771881, 2.77197, 3.980934], [2.771643, 2.771911, 11.942802], [2.771405, 2.771852, 19.90467], [2.790366, 5.52539, 1.992307], [2.790128, 5.525331, 9.954175], [2.78989, 5.525272, 17.916043], [0.025749, 2.746303, 1.994652], [0.025511, 2.746244, 9.95652], [0.025273, 2.746185, 17.918388], [2.753396, 0.018551, 5.969561], [2.753158, 0.018492, 13.931429], [5.518013, 2.797638, 5.967216], [5.517775, 2.797579, 13.929084], [5.517537, 2.79752, 21.890952], [1.384406, 1.386809, 23.75271], [1.384406, 1.386809, 31.541896], [1.384406, 1.386809, 39.331082], [4.156406, 1.384867, 23.932156], [4.156406, 1.384867, 31.721342], [4.156406, 1.384867, 39.510528], [4.157061, 1.385029, 0.089723], [1.386284, 4.158809, 23.75271], [1.386284, 4.158809, 31.541896], [1.386284, 4.158809, 39.331082], [4.158285, 4.156867, 23.932156], [4.158285, 4.156867, 31.721342], [4.158285, 4.156867, 39.510528], [4.158939, 4.157029, 0.089723], [0.126752, 0.000163, 25.78973], [0.126752, 0.000163, 33.578916], [0.126752, 0.000163, 41.368102], [2.643938, 2.772163, 25.78973], [2.643938, 2.772163, 33.578916], [2.643938, 2.772163, 41.368102], [1.384406, 1.386809, 27.82675], [1.384406, 1.386809, 35.615936], [1.384406, 1.386809, 43.405122], [4.156406, 1.384867, 27.647303], [4.156406, 1.384867, 35.436489], [4.156406, 1.384867, 43.225675], [1.386284, 4.158809, 27.82675], [1.386284, 4.158809, 35.615936], [1.386284, 4.158809, 43.405122], [4.158285, 4.156867, 27.647303], [4.158285, 4.156867, 35.436489], [4.158285, 4.156867, 43.225675], [5.415938, 5.543513, 21.895137], [5.415938, 5.543513, 29.684323], [5.415938, 5.543513, 37.473509], [5.415938, 5.543513, 45.262695], [2.898752, 2.771513, 29.684323], [2.898752, 2.771513, 37.473509], [2.898752, 2.771513, 45.262695], [5.543346, 5.543838, 23.842433], [5.543346, 5.543838, 31.631619], [5.543346, 5.543838, 39.420805], [2.771346, 2.771838, 23.842433], [2.771346, 2.771838, 31.631619], [2.771346, 2.771838, 39.420805], [2.772, 2.772, -0.0], [5.543346, 5.543838, 27.737026], [5.543345, 5.543838, 35.526212], [5.543346, 5.543838, 43.315398], [2.771346, 2.771838, 27.737026], [2.771346, 2.771838, 35.526212], [2.771346, 2.771838, 43.315398], [2.77301, 5.543581, 25.78973], [2.77301, 5.543581, 33.578916], [2.77301, 5.543581, 41.368102], [5.54168, 2.771581, 25.78973], [5.54168, 2.771581, 33.578916], [5.54168, 2.771581, 41.368102], [2.76968, 9.5e-05, 21.895137], [2.76968, 9.5e-05, 29.684323], [2.76968, 9.5e-05, 37.473509], [2.76968, 9.5e-05, 45.262695], [0.00101, 2.772095, 29.684323], [0.00101, 2.772095, 37.473509], [0.00101, 2.772095, 45.262695]]}, "structure_after_relaxing_A": {"symbols": ["O", "O", "O", "O", "O", "O", "O", "O", "O", "O", "O", "O", "O", "O", "O", "O", "O", "O", "O", "O", "O", "O", "O", "O", "O", "O", "O", "O", "O", "O", "O", "O", "O", "Ta", "Ta", "Ta", "Nb", "Nb", "Nb", "Nb", "Nb", "Nb", "Nb", "Nb", "K", "K", "K", "Na", "Na", "Na", "K", "K", "Na", "Na", "Na", "O", "O", "O", "O", "O", "O", "O", "O", "O", "O", "O", "O", "O", "O", "O", "O", "O", "O", "O", "O", "O", "O", "O", "O", "O", "O", "O", "O", "O", "O", "O", "O", "O", "O", "O", "O", "O", "O", "O", "Ti", "Ti", "Ti", "Ti", "Ti", "Ti", "Ti", "Ti", "Ti", "Ti", "Ti", "Ti", "Ti", "Sr", "Sr", "Sr", "Sr", "Sr", "Sr", "Sr", "Sr", "Sr", "Sr", "Sr", "Sr", "Sr"], "cell": [[5.544, 0.0, 0.0], [0.0, 5.544, 0.0], [-0.000654, -0.000162, 47.209992]], "positions": [[1.38163, 1.418578, 47.041265], [1.2658, 1.504684, 7.816929], [1.271725, 1.510519, 15.765388], [4.064233, 1.292793, 7.961512], [4.08939, 1.321247, 15.933876], [1.444103, 4.188288, -0.094537], [1.479291, 4.251088, 7.962224], [1.493902, 4.267382, 15.915147], [4.277724, 4.039198, 8.106807], [4.278403, 4.050931, 16.07685], [0.091419, 0.134429, 2.002443], [0.077154, 0.121953, 9.950063], [0.105702, 0.147395, 17.910928], [2.648765, 2.712156, 1.989408], [2.649684, 2.694138, 9.953366], [2.638543, 2.69611, 17.919405], [1.209977, 1.571811, 4.136114], [1.259109, 1.511722, 12.087739], [1.239321, 1.556434, 20.098233], [4.043776, 1.291839, 3.964603], [4.059299, 1.286715, 11.942972], [3.984282, 1.161973, 19.935218], [1.529806, 4.323537, 3.98507], [1.483987, 4.257107, 11.942632], [1.649091, 4.380705, 19.98497], [4.304607, 4.032985, 3.839107], [4.284177, 4.032101, 11.797865], [4.420693, 3.913932, 19.697117], [5.46249, 5.441994, 5.975267], [5.466132, 5.42187, 13.935541], [2.899526, 2.849516, 5.971922], [2.893602, 2.849684, 13.932238], [2.964978, 2.847469, 21.857749], [-0.000902, -0.0335, 0.062919], [5.543762, 5.543941, 7.961868], [5.52198, 5.50659, 15.931131], [2.771762, 2.771941, 7.961868], [2.734337, 2.742108, 15.923692], [5.539592, 5.443017, 4.003819], [5.543643, 5.543911, 11.942802], [5.46807, 5.480516, 19.909282], [2.7334, 2.681047, 3.963173], [2.771643, 2.771911, 11.942802], [2.694806, 2.759351, 19.927823], [2.792824, 5.493654, 1.955932], [2.790128, 5.525331, 9.954175], [2.778587, 5.511523, 17.891915], [-0.048542, 2.651011, 2.008106], [0.025511, 2.746244, 9.95652], [-0.062134, 2.655174, 17.860908], [2.755116, 0.002205, 5.979344], [2.753158, 0.018492, 13.931429], [5.471028, 2.71687, 5.987692], [5.517775, 2.797579, 13.929084], [5.467266, 2.82564, 22.069371], [1.38498, 1.354108, 23.713181], [1.384406, 1.386809, 31.541896], [1.379057, 1.385346, 39.320619], [4.150409, 1.347989, 23.892491], [4.156406, 1.384867, 31.721342], [4.154482, 1.376937, 39.498441], [4.139989, 1.370945, -0.026313], [1.393622, 4.134762, 23.802772], [1.386284, 4.158809, 31.541896], [1.38742, 4.160528, 39.340653], [4.127339, 4.158322, 23.989071], [4.158285, 4.156867, 31.721342], [4.162748, 4.152319, 39.516011], [4.222039, 4.094518, 0.087288], [0.134586, 0.029087, 25.782014], [0.126752, 0.000163, 33.578916], [0.122141, 0.024785, 41.366237], [2.654211, 2.704867, 25.785061], [2.643938, 2.772163, 33.578916], [2.650078, 2.74399, 41.361855], [1.424636, 1.357818, 27.847052], [1.384406, 1.386809, 35.615936], [1.400222, 1.365, 43.419003], [4.199482, 1.40066, 27.663761], [4.156406, 1.384867, 35.436489], [4.174879, 1.399905, 43.25378], [1.387021, 4.13077, 27.801526], [1.386284, 4.158809, 35.615936], [1.364636, 4.141321, 43.365461], [4.155836, 4.171781, 27.624716], [4.158285, 4.156867, 35.436489], [4.140798, 4.176275, 43.200254], [5.426394, 5.398724, 21.857411], [5.423712, 5.526327, 29.681782], [5.415938, 5.543513, 37.473509], [5.430777, 5.49577, 45.258685], [2.905518, 2.782592, 29.682132], [2.898752, 2.771513, 37.473509], [2.888184, 2.826885, 45.254808], [5.525132, 5.625425, 23.848158], [5.543346, 5.543838, 31.631619], [5.546091, 5.554111, 39.407667], [2.750213, 2.860877, 23.853202], [2.771346, 2.771838, 31.631619], [2.775481, 2.777033, 39.432819], [2.760761, 2.727945, 0.063835], [5.499011, 5.577204, 27.732559], [5.543345, 5.543838, 35.526212], [5.555062, 5.540339, 43.28554], [2.726647, 2.795586, 27.738575], [2.771346, 2.771838, 35.526212], [2.780385, 2.773933, 43.342591], [2.752092, 5.583758, 25.797517], [2.77301, 5.543581, 33.578916], [2.776462, 5.549233, 41.360815], [5.520774, 2.814704, 25.760806], [5.54168, 2.771581, 33.578916], [5.547347, 2.775387, 41.363023], [2.740899, 0.03991, 22.012717], [2.757917, 0.003266, 29.688917], [2.76968, 9.5e-05, 37.473509], [2.777668, -0.011474, 45.230398], [-0.012664, 2.780811, 29.680137], [0.00101, 2.772095, 37.473509], [-0.004994, 2.761269, 45.245211]]}}, "run_times": ["r²SCAN relaxation of a strained layer in the DFT code, 4 runs (20 atoms): 28 to 62 s each on 16 vCPUs (AMD EPYC, Intel Xeon).", "r²SCAN bands and permittivity of a strained layer in the DFT code, 2 runs (20 atoms): 68 to 158 s each on 16 vCPUs (AMD EPYC, Intel Xeon).", "r²SCAN, HSE06, dielectric-dependent hybrid and spin–orbit levels of a strained layer in the DFT code, 2 runs (20 atoms): 150 to 209 s each on 16 vCPUs (Intel Xeon).", "r²SCAN relaxation of the superlattice (120 atoms): 442 s on 16 vCPUs (Intel Xeon)."]}